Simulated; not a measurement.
{"formula": "CuInSeS", "space_group": "Cc", "property": "point defect", "of": {"defect": "S vacancy"}, "method": {"name": "DD-RSH-CAM supercell at one k-point, with the atoms held where r²SCAN left them after a search in PBEsol, and corrected for its size", "program": "VASP 6.6.1, with our DFT code for the band gap and the permittivities, and pydefect 0.10.1 for the correction", "known_error": "Seven anion vacancies' levels were 0.2 eV from measured ones on average."}, "notes": ["The remaining notes are on the crystal's structure and ground state.", "r²SCAN puts Cu's and Ag's filled d levels too high, so such a compound's gap is typically 0.6 to 1.1 eV too narrow, and can close."], "caution": "Some of these results are doubtful; see the notes after them.", "values": {"host_band_gap_eV": 1.38, "stable_charges": [0], "transition_levels": []}, "structure": {"cell": {"a": 8.006, "b": 8.007, "c": 6.958, "beta": 125.06}, "sites": [["Cu", "4a", 0, 0.1088, 0], ["In", "4a", 0.0193, 0.3709, 0.4992], ["Se", "4a", 0.3713, 0.1419, 0.2489], ["S", "4a", 0.401, 0.3873, 0.7497]], "relaxed_in": "r²SCAN", "starting_structure": "a calculated one from the Open Quantum Materials Database"}, "ground_state": {"method": "r²SCAN", "program": "our DFT code", "energy_above_hull_meV_per_atom": 2, "magnetic_order": "none"}, "notes_on_the_results": {"notes": ["Those differ slightly, which adds to the error of any difference between the runs, and can by itself fail a check.", "Charges from +2 to −2 were calculated, in a supercell of 48 atoms whose images lie 10.6 Å apart. There, at one mean-value k-point, away from Γ, VASP relaxed twelve defect structures with PBEsol, and then, with r²SCAN, the best at each charge that the defect held. A relaxation stops, often at its first step in the second functional, once it is predicted to gain under 4 meV more in the first or 8 meV in the second, and that gain is counted. One that runs out of steps may have up to 50 meV left. The size correction (after Kumagai and Oba) uses a static permittivity of 11.5 to 12.0 by axis, from our DFT code's perturbation theory with r²SCAN. That functional gives this crystal a direct gap of only 0.25 eV, so the permittivity is a rough one, from a coarse k-mesh that avoids the points of high symmetry.", "VASP then ran DD-RSH-CAM on three of the defect's structures and on the perfect cell, with the atoms held. Those are the states that were stable in r²SCAN or might become so, and the hybrid hasn't tested any other charge. The valence-band top is the perfect cell's highest level, moved by r²SCAN's step from its k-point to the true top, and the gap of 1.4 eV is DD-RSH-CAM's by our DFT code. DD-RSH-CAM's share of exact exchange falls from 100% at short range to 10% at long range, which is the inverse of the crystal's electronic permittivity, and is half way between at 0.4 Å. In our tests DD-RSH-CAM gives Cu₂O its measured gap, but makes those of CuCl, CuBr and CuI 0.5 to 0.8 eV too wide.", "The defect is neutral at every Fermi level, with no level found in the gap. No positive state was found to be stable in the gap. No negative state was found to be stable in the gap (though the crossing (0/−1) lies only 0.45 eV inside the conduction band).", "Counting from the valence-band top, the study from r²SCAN's energies, in HSE06's gap of 1.0 eV, has no level in the gap.", "At a charge of 0, its 2 nearest Cu (at first 2.29 Å away) move about 0.7 Å outwards, and its 2 nearest In (at first 2.51 Å away) move about 0.45 Å inwards."]}, "run_times": {"this_property": ["Our DFT code, r²SCAN DFPT permittivity and Born charges with their ground state (8 atoms, 200 k-points, 847-point k-mesh for the density and further k-points of its own for the field's response): 1.8 min on 16 vCPUs (AMD EPYC).", "Our DFT code, RPA@r²SCAN dielectric matrix at one q-point with its ground state (8 atoms, 4 k-points, 762 empty bands, 150 eV screening cutoff): 23 s on 16 vCPUs (Intel Xeon).", "Our DFT code, DD-RSH-CAM single point (8 atoms, 75 k-points): 2.2 min on 16 vCPUs (AMD EPYC).", "Our DFT code, DD-RSH-CAM's screened stand-in single point with band energies (8 atoms, 75 k-points, bands at 1 k-point): 1.9 min on 16 vCPUs (Intel Xeon).", "Our DFT code, r²SCAN single point (8 atoms, 60 k-points): 11 s on 4 vCPUs (AMD EPYC).", "Our DFT code, HSE06 single point with band energies (8 atoms, 75 k-points, bands at 1 k-point): 77 s on 16 vCPUs (AMD EPYC).", "Our DFT code, r²SCAN single point with band energies (8 atoms, 5×5×5 k-mesh, bands at 4 k-points): 16 s on 4 vCPUs (AMD EPYC).", "Our DFT code, r²SCAN DFPT permittivity and Born charges with their ground state (8 atoms, 48 k-points): 2.9 min on 16 vCPUs (AMD EPYC).", "Our DFT code, r²SCAN DFPT Γ-point phonons with their ground state (8 atoms, 48 k-points): 13 min on 16 vCPUs (AMD EPYC).", "pydefect, finite-size charge corrections, 13 runs: 2 to 3 s each on 4 vCPUs, summing to 28 s.", "Its runs, timed or not, include those on the perfect crystal, and the semilocal search for the defect's structures."]}}